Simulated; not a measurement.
{"reaction": "ZnH(SMe) → ZnH + SMe", "what": "Loss of SMe from hydrido(methanethiolato)zinc as a radical, in the gas", "ligands": {"SMe": "methanethiolato"}, "about": "Each species is calculated as one uncharged molecule in vacuum, in its lowest form found, whatever its form in a real solid, liquid or vapour. Molecules are chosen to fill series, and some have never been made.", "series": ["Loss of SMe from MH(SMe) as a radical, in the gas", "Loss of X from ZnHX as a radical, in the gas", "Loss of SMe from Zn(SMe)Z as a radical, in the gas"], "method": {"program": "The DFT code, in Gaussian basis sets, with all electrons and scalar relativity (X2C).", "structures": "Shapes, conformers and spins were searched with the learned potential OrbMol-v2. The lowest few of each spin were then relaxed in PBE0-D3(BJ), which also gave the harmonic vibrations. That used x2c-TZVPPall on C and H, and the energies' basis on other atoms.", "energies": "Single points on those structures, each with a search for lower electronic states, in x2c-TZVPPall (quadruple zeta from K on) with added diffuse functions, and with no counterpoise correction. Open shells are unrestricted, and so is a singlet where that lowers it. Each species has the spin that is lowest in ωB97M-V, which is the main method. ωB97M(2) is a double hybrid.", "CCSD(T)": "On restricted Hartree–Fock orbitals, in x2c-TZVPPall, plus MP2's change on going to x2c-QZVPPall with added diffuse functions. Hf to Hg instead have cc-pwCVTZ-PP and cc-pwCVQZ-PP, with core potentials. The valence is correlated, with any shells just under it, and the rest is frozen. It isn't extrapolated to a complete basis.", "thermal_terms": "An ideal gas at 1 bar, of rigid rotors with PBE0-D3(BJ)'s unscaled harmonic vibrations. The entropy of modes under about 100 cm⁻¹ is damped by Grimme's formula. Only one conformer counts, so entropies and free energies of floppy molecules are rough. All the methods share these terms, and the spin–orbit shift.", "charges_and_bond_orders": "Intrinsic charges and spin populations come from the DFT code's own form of intrinsic atomic orbitals, and bond orders are Wiberg–Mayer indices in similar orbitals.", "spin_orbit_coupling": "Only degenerate radicals' first-order lowering is counted, from their PBE0 orbitals, or for a free atom from the DFT code's built-in PBE atom."}, "check_against_measurements": "This reaction counts as unchecked, as the check had too few cases like it. On 36 measured main-group bond enthalpies (nearly all to H, halogens or alkyls, and none of them to Ga or In), ωB97M-V is off by a mean of 10 kJ/mol (3.1%), and passes the marks that were set beforehand.", "check_of_the_search": "Of 139 random reactions that were searched again, with 2.5 times the effort and other random starts, 0 of 263 species and 2 of 32 saddles came out over 4 kJ/mol lower. The largest fall in a barrier was 41 kJ/mol (13%). The reaction enthalpies moved by a mean of 0.1 kJ/mol (0.04%). That leaves out 1 whose repeat hadn't ended.", "products_less_reactants": {"enthalpy_at_298_K_kJ_per_mol": {"ωB97M-V": 327.5, "PBE0-D3(BJ)": 318.5, "r²SCAN-D4": 318.5, "ωB97M(2)": 331.0, "CCSD(T)": 336.9}, "agreement": "The 5 values agree on its sign. They span 18 kJ/mol, or 6% of ωB97M-V's.", "its_parts_kJ_per_mol": {"ωB97M-V electronic energy": 341.9, "spin–orbit shift": -2.2, "PBE0-D3(BJ) zero-point energy": -16.1, "heating to 298 K": 3.9}, "PBE0-D3(BJ)_entropy_at_298_K_J_per_mol_K": 137, "ωB97M-V_Gibbs_energy_at_1_bar_kJ_per_mol": {"298 K": 287, "500 K": 258, "700 K": 230}, "D3(BJ)_dispersion's_part_of_PBE0's_value_kJ_per_mol": 5.4}, "the_broken_bond_in_PBE0-D3(BJ)": {"ligand": "SMe", "distances_Å": {"Zn–S": 2.151}, "bond_order": 0.5, "relaxed_force_constant_N_per_m": 213, "ligand's_intrinsic_charge_e": -0.63, "ligand's_Bader_charge_e": -0.45, "electronic_energy_to_part_the_unrelaxed_fragments_kJ_per_mol": 337, "their_relaxation_afterwards_kJ_per_mol": {"the rest": -3, "the ligand": -2}}, "ceilings_on_the_rate": {"method": "A rough ceiling, as no path was searched: the equilibrium constant, times the rate at which the two products would rejoin if every collision of hard spheres 5 Å across did so, and at most kT/h. A barrier to rejoining, a change of spin or the need to line up makes the real rate lower, perhaps by powers of ten. It's the forward rate alone, in the high-pressure limit, so a small molecule at a reactor's pressure can be far slower, and a surface far faster. The rates aren't checked against measurements, and an error of 10 kJ/mol changes one 8-fold at 300 °C. The methods share their entropies, whose error can be tenfold too, and isn't in the spread.", "200 °C": {"log10_of_the_rate_per_s": {"ωB97M-V": -19.1, "PBE0-D3(BJ)": -18.1, "r²SCAN-D4": -18.1, "ωB97M(2)": -19.5, "CCSD(T)": -20.1}, "spread_across_methods_in_powers_of_ten": 2.0, "in_ωB97M-V": {"set_by": "the products' parting", "ΔH_kJ_per_mol": 327, "log10_of_the_prefactor_of_exp(−ΔH/RT)_per_s": 17.1}}, "300 °C": {"log10_of_the_rate_per_s": {"ωB97M-V": -12.8, "PBE0-D3(BJ)": -12.0, "r²SCAN-D4": -12.0, "ωB97M(2)": -13.1, "CCSD(T)": -13.6}, "spread_across_methods_in_powers_of_ten": 1.7, "in_ωB97M-V": {"set_by": "the products' parting", "ΔH_kJ_per_mol": 327, "log10_of_the_prefactor_of_exp(−ΔH/RT)_per_s": 17.0}}, "400 °C": {"log10_of_the_rate_per_s": {"ωB97M-V": -8.4, "PBE0-D3(BJ)": -7.7, "r²SCAN-D4": -7.7, "ωB97M(2)": -8.6, "CCSD(T)": -9.1}, "spread_across_methods_in_powers_of_ten": 1.4, "in_ωB97M-V": {"set_by": "the products' parting", "ΔH_kJ_per_mol": 327, "log10_of_the_prefactor_of_exp(−ΔH/RT)_per_s": 17.0}}}, "species": [{"species": "ZnH(SMe)", "name": "hydrido(methanethiolato)zinc", "formula": "CH4SZn", "spin": "singlet", "starts_relaxed": {"by the learned potential": 32, "by DFT, until clearly higher": 3}, "in_PBE0-D3(BJ)": {"bonds_to_the_centre": [{"ligand": "H", "count": 1, "distances_Å": {"Zn–H": 1.516}, "bond_order": 0.59, "relaxed_force_constant_N_per_m": 229, "ligand's_intrinsic_charge_e": -0.47}, {"ligand": "SMe", "count": 1, "distances_Å": {"Zn–S": 2.151}, "bond_order": 0.5, "relaxed_force_constant_N_per_m": 213, "ligand's_intrinsic_charge_e": -0.63}], "angles_degrees": {"H–Zn–S": [179]}, "centre's_charge_e": {"intrinsic": 1.1, "Bader": 0.78}, "dipole_moment_D": 1.45, "highest_filled_level_eV": -6.7, "orbital_gap_eV": 5.73, "zero_point_energy_kJ_per_mol": 118.8, "entropy_at_298_K_J_per_mol_K": 312, "strongest_harmonic_infrared_bands_[cm⁻¹,km/mol]": [[403, 29], [459, 116], [1477, 12], [1978, 156], [3067, 28]], "atoms_Å": "Zn 0.000 0.000 0.000; H 0.401 0.743 1.259; C -2.347 -0.871 -1.830; S -0.532 -1.063 -1.793; H -2.693 -1.388 -2.724; H -2.818 -1.329 -0.963; H -2.640 0.175 -1.902"}}, {"species": "ZnH", "name": "zinc monohydride", "formula": "HZn", "spin": "doublet", "⟨S²⟩_in_ωB97M-V": 0.756, "starts_relaxed": {"by the learned potential": 8, "by DFT, until clearly higher": 1}, "in_PBE0-D3(BJ)": {"bonds_to_the_centre": [{"ligand": "H", "count": 1, "distances_Å": {"Zn–H": 1.599}, "bond_order": 0.59, "relaxed_force_constant_N_per_m": 145, "ligand's_intrinsic_charge_e": -0.54}], "centre's_charge_e": {"intrinsic": 0.54, "Bader": 0.32}, "centre's_intrinsic_spin_population": 0.54, "dipole_moment_D": 0.49, "highest_filled_level_eV": -5.47, "orbital_gap_eV": 3.16, "zero_point_energy_kJ_per_mol": 9.4, "entropy_at_298_K_J_per_mol_K": 204, "strongest_harmonic_infrared_bands_[cm⁻¹,km/mol]": [[1575, 178]], "atoms_Å": "Zn 0.000 0.000 0.000; H -1.233 0.413 0.929"}}, {"species": "SMe", "name": "methanethiyl radical", "formula": "CH3S", "smiles": "C[S]", "spin": "doublet", "⟨S²⟩_in_ωB97M-V": 0.753}], "run_times": ["search over shapes, conformers and spins, with the learned potential OrbMol-v2, 3 runs (2 to 7 atoms): 11 to 34 s each on 4 vCPUs (AMD EPYC, Intel Xeon).", "PBE0-D3(BJ) relaxations and vibrations, in the DFT code, 3 runs (2 to 7 atoms): 15 to 139 s each on 4 vCPUs (AMD EPYC).", "single points in four functionals, with PBE0's charges and bond orders, in the DFT code, 3 runs (2 to 7 atoms): 15 to 72 s each on 4 vCPUs (AMD EPYC).", "CCSD(T) in a triple-zeta basis, and MP2 in a quadruple-zeta one, in the DFT code (7 atoms): 27 s on 8 vCPUs (AMD EPYC).", "CCSD(T) in a triple-zeta basis, and MP2 in a quadruple-zeta one, in the DFT code, 2 runs (2 to 5 atoms): 11 to 15 s each on 4 vCPUs (AMD EPYC).", "PBE0-D3(BJ) single points of the two unrelaxed fragments, in the DFT code (5 atoms): 9 s on 4 vCPUs (AMD EPYC)."]}